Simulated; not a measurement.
{"formula": "AlN", "space_group": "P6_3mc", "property": "point defect", "of": {"defect": "Co on Al's site", "site": ["Al", "2b", "1/3", "2/3", 0.2489]}, "method": {"name": "HSE06 supercell at one k-point, with the atoms held where r²SCAN left them after a search in PBEsol, and corrected for its size", "program": "VASP 6.6.1, with our DFT code for the band gap and the permittivities, and pydefect 0.10.1 for the correction", "known_error": "Twelve levels of V to Ni in five semiconductors, none an oxide or halide, lay 0.2 eV too near the valence band on average and up to 0.75."}, "notes": ["VASP then ran HSE06 on five of the defect's structures and on the perfect cell, with the atoms held. Those are the states that were stable in r²SCAN or might become so, with any other spin that lay lowest in PBEsol but that neither of the two could hold, and the hybrid hasn't tested any other charge. The valence-band top is the perfect cell's highest level, moved by r²SCAN's step from its k-point to the true top, and the gap of 5.3 eV is HSE06's by our DFT code.", "Where Co has a partly filled d or f shell, its levels are less sure, since its structures and spins come from semilocal functionals, and a hybrid too can misplace such a shell.", "An electron that might trap itself beside it wasn't sought. Only the nearest neighbours are listed, so longer bonds may be left out.", "The remaining notes are on the crystal's structure and ground state.", "A crystal with this formula and space group has been made, but this one began from another, predicted structure, and needn't have the same arrangement of atoms.", "The gap in r²SCAN is typically 20 to 30% too narrow, by our tests."], "caution": "Some of these results are doubtful; see the notes after them.", "values": {"host_band_gap_eV": 5.31, "stable_charges": [1, 0, -1], "transition_levels": [{"charges": "+1/0", "above_valence_band_eV": 0.69, "below_conduction_band_eV": 4.61}, {"charges": "0/-1", "above_valence_band_eV": 2.1, "below_conduction_band_eV": 3.21}]}, "structure": {"cell": {"a": 3.097, "c": 10.034}, "sites": [["Al", "2a", 0, 0, 0], ["Al", "2b", "1/3", "2/3", 0.2489], ["N", "2a", 0, 0, 0.3105], ["N", "2b", "1/3", "2/3", 0.0605]], "relaxed_in": "r²SCAN", "starting_structure": "a calculated one from the Open Quantum Materials Database"}, "ground_state": {"method": "r²SCAN", "program": "our DFT code", "energy_above_hull_meV_per_atom": 13, "magnetic_order": "none"}, "notes_on_the_results": {"notes": ["Charges from +2 to −4 were calculated, in a supercell of 96 atoms whose images lie 10.0 Å apart. There, at one mean-value k-point, away from Γ, VASP relaxed 34 defect structures with PBEsol, and then, with r²SCAN, the best at each charge that the defect held. A relaxation stops, often at its first step in the second functional, once it is predicted to gain under 4 meV more in the first or 8 meV in the second, and that gain is counted. One that runs out of steps may have up to 50 meV left. The size correction (after Kumagai and Oba) uses a static permittivity of 7.9 to 8.5 by axis. Of two sites it is on the one that is lowest at a charge of 0, by 0.08 eV in PBEsol. Its other charges were started only there, and on another site its levels may differ.", "As the Fermi level rises through the gap, the defect's charge goes from +1 to 0, then −1. (+1/0) lies 0.69 eV above the valence-band top and 4.61 eV below the conduction-band bottom. (0/−1) lies 2.10 eV above the valence-band top and 3.21 eV below the conduction-band bottom.", "Counting from the valence-band top, the study from r²SCAN's energies, in the same gap, has (+2/+1) at 0.60 eV; (+1/0) at 1.30 eV; (0/−1) at 2.62 eV.", "At a charge of 0, with four unpaired electrons and 82% of the atoms' spin on one Co, it has 4 N at 1.95 Å, where Al had 4 N at 1.89 Å. At a charge of −1, with three unpaired electrons and 93% of the atoms' spin on one Co, it has 4 N at 2.01 Å, where Al had 4 N at 1.89 Å. At a charge of +1, with five unpaired electrons and 70% of the atoms' spin on one Co, it has 4 N at 1.89 Å, where Al had 4 N at 1.89 Å.", "HSE06 often makes so wide a gap too narrow, by a few tenths of an eV or, in the widest, by over 2 eV, so levels may lie further from one edge or both than is given, and one just inside the true gap may be missed.", "The remaining notes are on the crystal's structure and ground state.", "The crystal lies 13 meV per atom above another structure of this formula, a measured one (COD 9008860) in space group P6_3mc too but with its atoms arranged differently."]}, "run_times": {"this_property": ["Our DFT code, r²SCAN single point (8 atoms, 192 k-points): 7 s on 4 vCPUs (AMD EPYC).", "Our DFT code, HSE06 single point (8 atoms, 72 k-points): 8 s on 16 vCPUs (AMD EPYC).", "Our DFT code, r²SCAN single point with band energies (8 atoms, 300 k-points, bands at 4 k-points): 7 s on 4 vCPUs (AMD EPYC).", "Our DFT code, r²SCAN DFPT Γ-point phonons, permittivity and Born charges with their ground state (8 atoms, 192 k-points, further k-points of its own for the field's response): 11 s on 16 vCPUs (AMD EPYC).", "pydefect, finite-size charge corrections, 41 runs: 2 to 3 s each on 4 vCPUs, summing to 92 s.", "Its runs, timed or not, include those on the perfect crystal, and the semilocal search for the defect's structures."]}}